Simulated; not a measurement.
{"formula": "La2IrGe3", "space_group": "Pmm2", "property": "optical response and colour of a metal", "method": {"name": "r²SCAN", "program": "dft", "known_error": "In our tests on 21 metals, its reflectance near 633 nm missed the measured one by 4 percentage points in the median, but by 19 to 28 in copper, TiN and AuAl₂, and in an earlier test by 38 in VN."}, "notes": ["The spectrum is that of independent particles, without local fields or spin–orbit coupling. The free electrons' damping isn't calculated, but taken as 0.1 eV. The transitions between bands are smeared by 0.1 eV, and their lifetimes, which would smooth peaks and dips, are left out.", "A reflectance is a flat surface's at normal incidence, and the colour is that of its mirror reflection in daylight. They and ε are means over polarisations. The film is free-standing and has that mean ε, and the sunlight is AM1.5G. The sphere is far smaller than the wavelength, and a value for a range is a mean over photon energy.", "r²SCAN misplaces the f levels of La, so the transitions from or to them are unreliable.", "The lowest plasmon is taken as the first energy at which ε₁ rises through zero with an ε₂ under 2, or under 5 if that zero is sharp. The strongest peak of energy loss can lie far higher. Over 8 eV ε₁ often grazes zero, so the plasmon can be many eV wide, and another zero could have counted. Its energy hasn't been tested against measurement."], "structure": {"cell": {"a": 4.327, "b": 4.385, "c": 7.332}, "sites": [["La", "1a", 0, 0, 0], ["La", "1b", 0, 0.5, 0.484], ["Ir", "1c", 0.5, 0, 0.3071], ["Ge", "1c", 0.5, 0, 0.6409], ["Ge", "1d", 0.5, 0.5, 0.1618], ["Ge", "1d", 0.5, 0.5, 0.819]], "relaxed_in": "r²SCAN", "starting_structure": "a guess, made by putting other elements into a known structure and scaling its cell"}, "values": {"unscreened_plasma_energy_of_free_electrons_eV": 2.51, "least_unscreened_plasma_energy_over_polarisations_eV": 1.89, "polarisation_of_plasmon_and_onset": "along b", "lowest_plasmon_eV": 13.84, "interband_onset_eV": null, "reflectance_percent": {"450 nm": 47, "550 nm": 50, "633 nm": 52, "650 nm": 53}, "permittivity_at_633_nm": {"ε1": 1.3, "ε2": 19}, "interband_ε2": {"0.5 eV": 58, "0.75 eV": 36, "1 eV": 30, "1.25 eV": 23, "1.5 eV": 20, "2 eV": 18, "3 eV": 12, "5 eV": 9.7}, "colour_CIELAB": {"L*": 76, "a*": -1, "b*": 2, "C*": 2}, "sunlight_absorbed_by_an_opaque_piece_percent": 48, "daylight_through_a_10_nm_film_percent": 25, "width_of_hyperbolic_range_eV": 0.0, "absorption_of_a_small_sphere_in_water_um2_per_um3": {"400 to 700 nm": 15, "700 to 1350 nm": 4.9}, "mean_interband_ε2_from_800_to_2500_nm": 31}, "ground_state": {"method": "r²SCAN", "program": "dft", "energy_above_hull_meV_per_atom": 44, "magnetic_order": "none"}, "notes_on_the_results": {"notes": ["The free electrons' plasma energy is 2.51 eV (2.5 along a, 3.0 along b and 1.9 along c). The plasmon is given for light polarised along b, where the crystal conducts best. That polarisation's ε₁ first rises through zero at 1.64 eV, but with an ε₂ of 19 that is too damped to count as a plasmon. The lowest zero that is sharp, or has little loss, is the plasmon at 13.84 eV.", "For light polarised along b, the ε₂ of the transitions between bands is already over 1 at 0.3 eV, the lowest energy that is looked at, so no onset is given. A clear window, in which it stays under 1 just above the plasmon, is looked for only where the plasmon lies under 5 eV.", "At 633 nm, by axis, ε is 4.6 + 16i along a, −2.7 + 18i along b and 2.1 + 22i along c. Depending on the polarisation, it reflects 47% along a, 55% along b and 54% along c, a contrast of 9 points by the unrounded values.", "The absorption of a small sphere of it in water has no strong, clear peak between 0.5 and 5 eV, but rises to 49 μm² per μm³ by 5 eV. The sphere's plasmon needs ε₁ near −3.5 and a small ε₂.", "From 3.60 eV to 5.39 eV, ε₁ is negative for one polarisation and positive for another, and that is the widest of several such stretches. But to count as hyperbolic it has to be larger in size than ε₂ in both, and no such range is 0.05 eV wide. Within that stretch it comes nearest at 4.80 eV, where ε is 2.0 + 9.0i along a, −2.6 + 12i along b and −1.9 + 12i along c.", "The remaining notes are on the crystal's structure and ground state.", "The crystal lies 44 meV per atom above another structure of this formula, one built by analogy with a form of La₂RhSi₃, in space group P6/mmm."]}, "run_times": {"this_property": ["r²SCAN single point with independent-particle optics (6 atoms, 392 k-points, 196-point k-mesh for the optics, 110 bands, k·p interpolation between the k-points): 2.0 min on 4 vCPUs (Intel Xeon)."]}}